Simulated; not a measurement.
{"formula": "SeF", "space_group": "P1", "property": "spin–orbit splittings at the band edges", "method": {"name": "r²SCAN with spin–orbit coupling", "program": "dft", "known_error": "In our tests on 11 semiconductors with no atom heavier than tellurium, r²SCAN's split-off energies were typically 5% under the measured ones (in Carrier and Wei, arXiv:cond-mat/0403409), while its gaps are usually too narrow, and its spin splittings have had only one test against measurement (Sakano et al., arXiv:1205.3005)."}, "notes": ["The bands, and so the gap, were made self-consistent with spin–orbit coupling, with no atom moved.", "Coordinates of k are in the reciprocal axes of the conventional cell.", "The remaining notes are on the crystal's structure and ground state.", "The gap of a halide in r²SCAN+rVV10 is typically 25 to 35% too narrow, by our tests."], "caution": "The crystal's structure or ground state is in some doubt; see the notes after the results.", "structure": {"cell": {"a": 4.829, "b": 4.787, "c": 7.828, "alpha": 83.24, "beta": 105.32, "gamma": 105.54}, "sites": [["Se", "1a", 0, 0, 0], ["Se", "1a", 0.0265, 0.775, 0.4117], ["Se", "1a", 0.4498, 0.3636, 0.0474], ["Se", "1a", 0.6541, 0.2483, 0.8352], ["F", "1a", 0.1602, 0.5999, 0.6083], ["F", "1a", 0.2546, 0.6158, 0.3177], ["F", "1a", 0.3149, 0.0753, 0.4343], ["F", "1a", 0.8713, 0.9621, 0.5348]], "relaxed_in": "r²SCAN+rVV10", "starting_structure": "a calculated one from the Alexandria database"}, "values": {"r²SCAN_gap_without_the_coupling_eV": 1.35, "r²SCAN_gap_with_the_coupling_eV": 1.25, "valence_top_at": "near k = (0.33, 0.4, 0.21)", "conduction_bottom_at": "near k = (0.49, 0.02, −0.41)", "valence_spin_splitting_meV": 180, "conduction_spin_splitting_meV": 9, "conduction_spin_splitting_coefficient_α_eV_Å": 0.22}, "ground_state": {"method": "r²SCAN+rVV10", "program": "dft", "energy_above_hull_meV_per_atom": 50, "magnetic_order": "none"}, "notes_on_the_results": {"notes": ["Without the coupling, neither edge is a threefold level that lies clear of the other bands, so no split-off energy is given.", "Spins at the valence edge: the band's two branches lie 178 meV apart, with their spins roughly along [1 0 0]. The edge is a valley away from the k-points at which time reversal makes them meet, so it has no linear coefficient. Of such points the band comes nearest to the edge at the zone-boundary point k = (0.5, −0.5, 0), 218 meV lower, near which its branches part by 2αk, with α of 0.56 eV Å roughly along [2 1 0], 0.20 roughly along [1 −3 0], and next to nothing at right angles to both.", "Spins at the conduction edge: the band's two branches lie 9.5 meV apart. The edge lies 0.076 Å⁻¹ from the zone-boundary point k = (0.5, 0, −0.5), where time reversal makes them meet, and 3.0 meV lower than the band there. Near that point they part by 2αk, with a linear coefficient α of 0.22 eV Å roughly along [1 −1 0], 0.13 roughly along [1 1 0], and next to nothing at right angles to both. The edge's offset is partly in a direction with less splitting, and parts the levels only as 0.022 Å⁻¹ would at the largest α. The spins point towards the point or away from it, in a radial pattern, one way where k lies roughly along [2 3 −1] and the other way where it lies across that. Their component along any one axis makes up at most 74% of their squared length, with each direction of k weighted by its splitting squared. Rashba's pattern makes up 10% of the spins' squared length, with the same weights.", "The remaining notes are on the crystal's structure and ground state.", "The crystal's relaxation moved far from the starting structure.", "Another structure of this formula, one from Alexandria in space group P1 too but with its atoms arranged differently, lies 17 meV per atom below the crystal."]}, "run_times": {"this_property": ["r²SCAN single point (8 atoms, 75 k-points): 16 s on 4 vCPUs (Intel Xeon).", "r²SCAN single point (8 atoms, 256 k-points): 9 s on 16 vCPUs (Intel Xeon).", "r²SCAN single point with band energies (8 atoms, 75 k-points, bands at 225 k-points): 9 s on 16 vCPUs (Intel Xeon).", "r²SCAN single point with band energies (8 atoms, 75 k-points, bands at 52 k-points): 24 s on 4 vCPUs (Intel Xeon).", "r²SCAN+SOC single point with band energies (8 atoms, 75 k-points, with a search for the band edges over many further k-points): 36 s on 16 vCPUs (Intel Xeon).", "Together these used 17 vCPU-minutes."]}}